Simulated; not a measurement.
{"formula": "Sr3W2O9", "space_group": "C2/c", "property": "point defect", "of": {"defect": "W vacancy"}, "method": {"name": "HSE06 supercell at one k-point, with the atoms held where r²SCAN left them after a search in PBEsol, and corrected for its size", "program": "VASP 6.6.1, with our DFT code for the band gap and the permittivities, and pydefect 0.10.1 for the correction", "known_error": "This sort of defect wasn't checked systematically, but donors' levels deeper than 0.1 eV were 0.3 eV from measured ones on average, and anion vacancies' 0.5 eV."}, "notes": ["Charges from +2 to −6 were calculated, in a supercell of 84 atoms whose images lie 9.7 Å apart. There, at one mean-value k-point, away from Γ, VASP relaxed 89 defect structures with PBEsol, and then, with r²SCAN, the best at each charge that the defect held. A relaxation stops, often at its first step in the second functional, once it is predicted to gain under 4 meV more in the first or 8 meV in the second, and that gain is counted. One that runs out of steps may have up to 50 meV left. The size correction (after Kumagai and Oba) uses a static permittivity of 20 to 72 by axis.", "Only the nearest neighbours are listed, so longer bonds may be left out.", "In such a compound of W, HSE06's gap may be too wide as well as too narrow, and the levels' depths err with it.", "The remaining notes are on the crystal's structure and ground state.", "The measured crystal that matches it was made under high pressure, and may be only metastable at normal pressure.", "In a wide-gap oxide of Ti, V, Nb, Ta, Mo or W, the gap in r²SCAN is typically 0 to 15% below the measured edge of absorption, by our tests."], "caution": "Some of these results are doubtful; see the notes after them.", "structure": {"cell": {"a": 9.666, "b": 5.585, "c": 13.778, "beta": 103.15}, "sites": [["Sr", "4e", 0, 0.2405, 0.25], ["Sr", "8f", 0.1036, 0.2517, 0.5629], ["W", "8f", 0.1988, 0.259, 0.844], ["O", "4e", 0, 0.7472, 0.25], ["O", "8f", 0.1163, 0.2061, 0.0906], ["O", "8f", 0.1202, 0.4829, 0.9124], ["O", "8f", 0.158, 0.0075, 0.4061], ["O", "8f", 0.2441, 0.4295, 0.2614]], "relaxed_in": "r²SCAN", "starting_structure": "a measured one from the Crystallography Open Database"}, "values": {"host_band_gap_eV": 4.3, "stable_charges": null, "transition_levels": [{"charges": "+2/0", "above_valence_band_eV": null, "below_conduction_band_eV": null}, {"charges": "0/-1", "above_valence_band_eV": 1.6, "below_conduction_band_eV": 2.7}, {"charges": "-1/-2", "above_valence_band_eV": 2.58, "below_conduction_band_eV": 1.71}, {"charges": "-2/-6", "above_valence_band_eV": 3.16, "below_conduction_band_eV": 1.14}]}, "ground_state": {"method": "r²SCAN", "program": "our DFT code", "energy_above_hull_meV_per_atom": 20, "magnetic_order": "none"}, "notes_on_the_results": {"notes": ["VASP then ran HSE06 on nine of the defect's structures and on the perfect cell, with the atoms held. Those are the states that were stable in r²SCAN or might become so, and the hybrid hasn't tested any other charge. The valence-band top is the perfect cell's highest level, moved by r²SCAN's step from its k-point to the true top, and the gap of 4.3 eV is HSE06's by our DFT code. These values leave out spin–orbit coupling, which narrows the ground state's gap by 0.07 eV.", "The study in r²SCAN has these doubts. At a charge of +1, but for the move of the valence-band top to HSE06's, holes are bound hardly more deeply than in the perfect crystal, if at all, and may lie on the host. So that charge isn't counted. Whether a charge more positive than −1 is stable isn't known, since that turns on an energy that this method can't give. The hybrid ran only on its structures, so a level beside a charge of +1 isn't settled here either.", "A hybrid can put a charge's structures and spins in another order than r²SCAN does, and tends to favour bonds between anions. So any other one that r²SCAN had relaxed was to be repeated too, if by r²SCAN's differences of energy it would come within 0.2 eV of being stable in HSE06, or within 0.8 eV where it has more such bonds than r²SCAN's choice. That added one run, at a charge of +1, but that changes none of the stable states.", "As the Fermi level rises through the gap, the defect's charge seems to go from +2 to 0, then −1, then −2, then −6. (+2/0) isn't settled, and came out 1.42 eV above the valence-band top and 2.87 eV below the conduction-band bottom. It takes more than one electron at once (negative U), and there the charge +1 lies 0.11 eV higher. (0/−1) lies 1.60 eV above the valence-band top and 2.70 eV below the conduction-band bottom. (−1/−2) lies 2.58 eV above the valence-band top and 1.71 eV below the conduction-band bottom. (−2/−6) lies 3.16 eV above the valence-band top and 1.14 eV below the conduction-band bottom. It takes more than one electron at once (negative U), and there the charge −3 lies 0.34 eV higher, −4 lies 0.07 eV higher and −5 lies 0.55 eV higher.", "At a charge of −6, its 6 nearest O (at first 1.80 to 2.18 Å away) move by 0.2 to 0.5 Å outwards. At a charge of −2, one O atom nearby moves 1.7 Å, into the empty site, and then has 2 O at 1.45 to 1.49 Å. At a charge of −1, with one unpaired electron and 97% of the atoms' spin on three O, one O atom nearby moves 1.7 Å, into the empty site, and then has 2 O at 1.35 to 1.39 Å. At a charge of 0, one O atom nearby moves 1.8 Å, into the empty site, and then has 2 O at 1.40 to 1.45 Å, while 2 other O atoms move 1.0 to 1.3 Å, and 4 atoms have between them formed 3 O–O bonds of 1.40 to 1.49 Å. At a charge of +2, one O atom nearby moves 1.7 Å, into the empty site, and then has 1 O at 1.29 Å, while 3 other O atoms move 1.1 to 1.3 Å, and 5 atoms have between them formed 3 O–O bonds of 1.29 to 1.48 Å.", "At a charge of +1, HSE06 leaves a force of 1.6 eV/Å, net of any in the perfect cell, on an atom of a localised state that misses being stable by 0.11 eV, so that state might gain up to some tenths of an eV by relaxing.", "At a charge of +2 at least one starting structure didn't settle, or rearranged the whole cell, and is left out. At a charge of −4 or above, the vacancy's holes can bond the anions around it in many ways. So further starting structures brought those anions together, or moved one towards the empty site. The most promising new structures, if any, were also relaxed in r²SCAN, and count where it finds them clearly lower. A still lower one isn't ruled out. At a charge of −6 the correction for the cell's size is 2.8 eV. It takes the charge as a point, and hasn't been tested here at so high a charge, so what rests on that state is less sure than usual."]}, "run_times": {"this_property": ["Our DFT code, r²SCAN single point (28 atoms, 30 k-points): 15 s on 4 vCPUs (Intel Xeon 6975P-C).", "Our DFT code, HSE06 single point with band energies (28 atoms, 15 k-points, bands at 5 k-points): 2.0 min on 16 vCPUs (AMD EPYC).", "Our DFT code, r²SCAN single point with band energies (28 atoms, 54 k-points, bands at 4 k-points): 16 s on 4 vCPUs (AMD EPYC 9R45).", "Our DFT code, r²SCAN DFPT Γ-point phonons, permittivity and Born charges with their ground state (28 atoms, 30 k-points, further k-points of its own for the field's response): 6 s on one H100 GPU.", "Our DFT code, r²SCAN DFPT Γ-point phonons with their ground state (28 atoms, 120 k-points): 3.7 min on 16 vCPUs (Intel Xeon).", "pydefect, finite-size charge corrections, 98 runs: 2 to 4 s each on 4 vCPUs, summing to 4.2 min.", "Its runs, timed or not, include those on the perfect crystal, and the semilocal search for the defect's structures."]}}